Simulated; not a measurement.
{"formula": "Ca8Rh3Pt2", "space_group": "Cmmm", "property": "optical response and colour of a metal", "method": {"name": "r²SCAN", "program": "dft", "known_error": "In our tests on 21 metals, its reflectance near 633 nm missed the measured one by 4 percentage points in the median, but by 19 to 28 in copper, TiN and AuAl₂, and in an earlier test by 38 in VN."}, "notes": ["The spectrum is that of independent particles, without local fields or spin–orbit coupling. The free electrons' damping isn't calculated, but taken as 0.1 eV. The transitions between bands are smeared by 0.1 eV, and their lifetimes, which would smooth peaks and dips, are left out.", "A reflectance is a flat surface's at normal incidence, and the colour is that of its mirror reflection in daylight. They and ε are means over polarisations. The film is free-standing and has that mean ε, and the sunlight is AM1.5G. The sphere is far smaller than the wavelength, and a value for a range is a mean over photon energy.", "The lowest plasmon is taken as the first energy at which ε₁ rises through zero with an ε₂ under 2, or under 5 if that zero is sharp. The strongest peak of energy loss can lie far higher. Over 8 eV ε₁ often grazes zero, so the plasmon can be many eV wide, and another zero could have counted. Its energy hasn't been tested against measurement."], "structure": {"cell": {"a": 9.713, "b": 13.856, "c": 4.863}, "sites": [["Ca", "4i", 0, 0.1209, 0], ["Ca", "4i", 0, 0.3773, 0], ["Ca", "8q", 0.2486, 0.3785, 0.5], ["Rh", "2c", 0.5, 0, 0.5], ["Rh", "4g", 0.2578, 0, 0], ["Pt", "4j", 0, 0.2497, 0.5]], "relaxed_in": "r²SCAN", "starting_structure": "a calculated one from the Alexandria database"}, "values": {"unscreened_plasma_energy_of_free_electrons_eV": 2.51, "least_unscreened_plasma_energy_over_polarisations_eV": 2.33, "polarisation_of_plasmon_and_onset": "along c", "lowest_plasmon_eV": 9.97, "interband_onset_eV": null, "reflectance_percent": {"450 nm": 44, "550 nm": 55, "633 nm": 56, "650 nm": 57}, "permittivity_at_633_nm": {"ε1": -5.0, "ε2": 14}, "interband_ε2": {"0.5 eV": 41, "0.75 eV": 34, "1 eV": 27, "1.25 eV": 23, "1.5 eV": 23, "2 eV": 13, "3 eV": 6.8, "5 eV": 4.9}, "plasmonic_quality_−ε1/ε2_at_633_nm": 0.37, "colour_CIELAB": {"L*": 78, "a*": 0, "b*": 10, "C*": 10}, "sunlight_absorbed_by_an_opaque_piece_percent": 45, "daylight_through_a_10_nm_film_percent": 38, "width_of_hyperbolic_range_eV": 0.0, "absorption_of_a_small_sphere_in_water_um2_per_um3": {"400 to 700 nm": 29, "700 to 1350 nm": 6.4}, "mean_interband_ε2_from_800_to_2500_nm": 29}, "ground_state": {"method": "r²SCAN", "program": "dft", "energy_above_hull_meV_per_atom": 79, "magnetic_order": "none"}, "notes_on_the_results": {"notes": ["The free electrons' plasma energy is 2.51 eV (2.3 along a, 2.5 along b and 2.7 along c). The plasmon is given for light polarised along c, where the crystal conducts best. That polarisation's ε₁ first rises through zero at 3.69 eV, but with an ε₂ of 4.0 that is too damped to count as a plasmon. With such a loss a zero counts only if its width is under a fifth of its energy, and this one's width is 1.21 eV. The lowest zero that is sharp, or has little loss, is the plasmon at 9.97 eV. By axis, the lowest plasmons are: none under 8 eV (a zero at 3.67 eV is too damped) along a, 3.90 eV (a zero at 0.66 eV is too damped) along b and none under 8 eV (a zero at 3.69 eV is too damped) along c.", "Up to 8 eV, the mean ε₂ of the transitions between bands has a local peak of 5.8 at 4.4 eV. For light polarised along c, the ε₂ of the transitions between bands is already over 1 at 0.3 eV, the lowest energy that is looked at, so no onset is given. A clear window, in which it stays under 1 just above the plasmon, is looked for only where the plasmon lies under 5 eV.", "At 633 nm, depending on the polarisation, it reflects 55% along a, 58% along b and 55% along c, a contrast of 3 points.", "Between 0.5 and 5 eV, a small sphere of it in water absorbs with its most prominent peak at 3.64 eV, where its cross-section for each volume is 67 μm² per μm³ and ε is −2.3 + 4.1i for the polarisation that absorbs most. The sphere's plasmon needs ε₁ near −3.5 and a small ε₂.", "From 0.66 eV to 1.53 eV, ε₁ is negative for one polarisation and positive for another, and that is the widest of several such stretches. But to count as hyperbolic it has to be larger in size than ε₂ in both, and no such range is 0.05 eV wide. Within that stretch it comes nearest at 0.86 eV, where ε is −2.8 + 35i along a, 4.7 + 29i along b and −6.0 + 33i along c."]}, "run_times": {"this_property": ["r²SCAN single point with independent-particle optics (13 atoms, 225 k-points, 241 bands, k·p interpolation between the k-points): 5.0 min on 4 vCPUs (Intel Xeon)."]}}